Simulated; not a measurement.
{"formula": "Mg17PdZn11", "space_group": "Cm", "property": "electric field gradients and quadrupole couplings", "method": {"name": "r²SCAN", "program": "dft", "known_error": "In our tests on 74 crystals, 83 quadrupole couplings of various elements lay typically 10% from the measured ones, and within 25% four times in five, though small ones can be far off."}, "caution": "Some of these results are doubtful; see the notes after them.", "values": {"sites": null}, "structure": {"cell": {"a": 10.172, "b": 14.276, "c": 8.815, "beta": 125.14}, "sites": [["Mg", "2a", 0, 0, 0], ["Mg", "2a", -0.0134, 0, 0.3745], ["Mg", "2a", 0.3183, 0, 0.0593], ["Mg", "2a", 0.3291, 0, 0.7192], ["Mg", "2a", 0.7194, 0, 0.4216], ["Mg", "4b", 0.1202, 0.1992, 0.0315], ["Mg", "4b", 0.2792, 0.3611, 0.7119], ["Mg", "4b", 0.3113, 0.3009, 0.4003], ["Mg", "4b", 0.367, 0.3463, 0.1024], ["Mg", "4b", 0.4815, 0.1611, 0.3097], ["Mg", "4b", 0.4977, 0.1694, 0.7173], ["Pd", "2a", 0.6832, 0, 0.8871], ["Zn", "2a", 0.5084, 0, 0.5297], ["Zn", "4b", 0.0909, 0.4074, 0.0758], ["Zn", "4b", 0.0482, 0.0905, 0.7141], ["Zn", "4b", 0.1443, 0.182, 0.53], ["Zn", "4b", 0.2327, 0.0932, 0.3484], ["Zn", "4b", 0.3231, 0.1838, 0.8981]], "relaxed_in": "r²SCAN", "starting_structure": "a calculated one from the Alexandria database"}, "ground_state": {"method": "r²SCAN", "program": "dft", "energy_above_hull_meV_per_atom": 30, "magnetic_order": "none"}, "notes_on_the_results": {"notes": ["The gradients are for atoms at rest. Vzz is the tensor's principal value of largest size, in 10²¹ V/m², and η its asymmetry. C_Q is the size of eQVzz/h, for ⁶⁷Zn, which has spin 5/2 and Q = +122 mb (Stone, IAEA, INDC(NDS)-0833, 2021). A site's number counts its element's sites in the structure's order. None is given as a value, since a gradient at Zn didn't settle.", "At Zn1, Vzz = −2.32 towards a neighbouring Pd and η = 0.32, so ⁶⁷Zn has C_Q = 6.83 MHz and its highest NQR line at 2.01 MHz.", "At Zn2, Vzz = −1.89 towards a neighbouring Pd and η = 0.04, so ⁶⁷Zn has C_Q = 5.59 MHz and its highest NQR line at 1.68 MHz.", "At Zn3, Vzz = −0.69 at 82° to its shortest bond (to Zn) and η = 0.17, so ⁶⁷Zn has C_Q = 2.02 MHz and its highest NQR line at 0.604 MHz. A coarser mesh of k-points changes it by 13%.", "At Zn4, Vzz = +0.50 at 84° to its shortest bond (to Zn) and η = 0.08, so ⁶⁷Zn has C_Q = 1.46 MHz and its highest NQR line at 0.438 MHz. A coarser mesh of k-points changes it by 22%.", "The gradient at Zn5 didn't settle, since its Vzz of about +0.51 changes by 0.13 on a coarser mesh of k-points.", "At Zn6, Vzz = −0.52 at 70° to its shortest bond (to Zn) and η = 0.61, so ⁶⁷Zn has C_Q = 1.52 MHz and its highest NQR line at 0.429 MHz. A coarser mesh of k-points changes it by 19%.", "Vzz at other sites: Mg1 +0.76, Mg2 +0.77, Mg3 +0.79, Mg4 −0.46, Mg5 −0.42 (with η = 0.91, so of unsure sign), Mg6 +0.56, Mg7 −0.50 (with η = 0.88, so of unsure sign), Mg8 +0.44, Mg9 −0.62 (with η = 0.92, so of unsure sign), Mg10 +0.46, Mg11 +1.00, Pd −2.03.", "At another element's site that isn't called unsure, a coarser mesh of k-points may change the gradient by up to a quarter, or by 0.04 × 10²¹ V/m² where it is small.", "The remaining notes are on the crystal's structure and ground state.", "The crystal's relaxation moved far from the starting structure."]}, "run_times": {"this_property": ["r²SCAN single point with electric field gradients, 2 runs (29 atoms): 32 s (96 k-points) and 94 s (200 k-points) on 16 vCPUs (Intel Xeon)."]}}